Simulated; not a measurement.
{"formula": "Sr2CaPt4Sn3", "space_group": "P-4m2", "property": "Bader charges", "method": {"name": "r²SCAN, with Bader's analysis of the density", "program": "our DFT code", "known_error": "In our tests on over 100 crystals, our DFT code's and VASP's mean charges of an element differed by 0.01 e in the median, and by about 0.3 e at most, in perchlorates, where our DFT code's match a calculation with all the electrons."}, "notes": ["Sites are numbered by element in the order of the structure's list, and are given only where an element's atoms differ by 0.05 e or more.", "A Bader charge is not an oxidation state: in a salt it's usually smaller, and in an alloy it also counts how the atoms share the space.", "Our own script averages the atoms' charges, and gives any maximum of the density on a bond between two like atoms of a non-metal or metalloid to those atoms.", "Electrons between the atoms, as in an electride, count as an atom's unless the density has a maximum there.", "The values leave out spin–orbit coupling."], "structure": {"cell": {"a": 4.643, "c": 11.085}, "sites": [["Sr", "2g", 0, 0.5, 0.2687], ["Ca", "1a", 0, 0, 0], ["Pt", "1c", 0.5, 0.5, 0.5], ["Pt", "1d", 0, 0, 0.5], ["Pt", "2g", 0, 0.5, 0.8575], ["Sn", "1b", 0.5, 0.5, 0], ["Sn", "2g", 0, 0.5, 0.6205]], "relaxed_in": "r²SCAN", "starting_structure": "a calculated one from the Alexandria database"}, "values": {"mean_charges_e": {"Sr": 1.44, "Ca": 1.32, "Pt": -1.33, "Sn": 0.37}, "charges_of_unlike_sites_e": {"Pt1": -1.08, "Pt2": -1.1, "Pt3": -1.57, "Sn1": 0.05, "Sn2": 0.53}, "mean_basin_volumes_Å3": {"Sr": 19.8, "Ca": 13.4, "Pt": 29.4, "Sn": 22.9}}, "ground_state": {"method": "r²SCAN", "program": "our DFT code", "energy_above_hull_meV_per_atom": 57, "magnetic_order": "none"}, "run_times": {"this_property": ["Our DFT code, r²SCAN single point with Bader charges (10 atoms, 384 k-points): 38 s on 4 vCPUs (AMD EPYC)."]}}